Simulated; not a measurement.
{"step": "N2* → 2 N*", "face": "Rh(100)", "about": "Part of a network of reactions for the thermal atomic layer deposition of Rh on itself. The slab was cut from the crystal at rev-vdW-DF2's lattice (a = 3.811 Å), and is 7.6 Å thick, with its lowest 60% of atoms held. In rev-vdW-DF2 its surface energy is 14% above that of the lowest face that was tried, (111). In rev-vdW-DF2's tests of this slab with Cl, CO and an adatom, a finer k-mesh than the energies' moved an energy of adsorption by up to 0.01 eV (0.6%), a wider cell (where the site was the same) by 0.007 eV (0.4%), and more held layers by 0.02 eV (1.1%), where the percentages are of those energies' mean size.", "method": "Plane-wave PAW DFT in our DFT code. rev-vdW-DF2 made the structures and vibrations, from starts that learned potentials proposed, and r²SCAN+rVV10, optB88-vdW and RPBE are single points on those structures. optB88-vdW is close kin to rev-vdW-DF2, so their agreement shows little, and RPBE has no dispersion, so it binds large fragments too weakly. A star marks what is adsorbed. Each fragment is alone in its cell on a clean face, where a film that grows is crowded and rough. Energies are electronic, with no zero-point energy unless they say so. The slab is Rh80, with its lowest 48 atoms held, in a cell of 1.16 nm² by 22.5 Å, with a dipole correction. Its k-mesh is 2×2 shifted for structures and 3×3 for energies, which are extrapolated from a Gaussian smearing of 0.2 eV. Each energy had a search for lower electronic states. rev-vdW-DF2's also tested for a magnet, and the other methods have spin only where it found one. Wavenumbers are with the slab held still, so by the reduced mass the stretch of a bond to one of its atoms is too low, by up to about half where that atom is much the lighter. Reactants and products are each at their lowest found, and apart, from runs that aren't among those timed here. Free molecules and solids were relaxed in rev-vdW-DF2 too, in cells and meshes of their own, and each method has one cutoff for them and the slab. Atoms count as bonded within 1.22 times the sum of their covalent radii plus 0.1 Å, and hollows of different stacking aren't told apart.", "search": "The learned potential PET-MAD began 18 scans and 40 guesses with the bonds half made, and refined the lowest, which it also tried at 24 other places. Another learned potential climbed from 32 copies of the lowest tops. DFT tried 1 of the lowest paths, and a lower one may exist. Moves between sites and conformers are taken to be faster than the step. One calculator jumped between all these structures, which is the likely cause of any warning on its trajectory's energy.", "known_errors": ["Against 15 barriers of small molecules on Ru, Rh, Ir and NiAl, derived from measurements (three are those of functionals that match molecular beams, one of them RPBE), the mean absolute error was 0.41 eV (46% of the mean size) in rev-vdW-DF2, 0.50 (55%) in r²SCAN+rVV10, 0.35 (39%) in optB88-vdW and 0.16 (18%) in RPBE. On average rev-vdW-DF2 put the 7 from the gas 0.56 eV (77%) too low, the 5 splittings on the surface 0.29 eV (31%) too low and the 3 recombinations 0.28 eV (22%) too high. In rev-vdW-DF2, 29 differences between them of over 0.2 eV (0.87 on average) were 58% off, and 86% had the right sign. So rev-vdW-DF2 missed our pass mark (0.2 eV and 25%, with differences under 50% off and 85% right in sign). RPBE met it. Trends between faces are barely tested. No measured case had a halogen, a precursor or a large ligand, or was on Mo or a silicide.", "A random 162 steps were searched again on PET-MAD alone, about three times as hard and from another seed. In rev-vdW-DF2 its top was over 0.1 eV lower (about 14% of a typical barrier) in 24, and that much higher in 11. Only 10 of the lower ones were converged saddles that lead to the products, and those were at most 0.5 eV lower.", "As a test of the program alone, VASP made r²SCAN+rVV10 single points on the same structures for 1099 steps of smaller fragments without spin. Its barriers differed from our DFT code's by a mean 0.004 eV (0.6% of their mean size), and by at most 0.03."], "outcome": "The top is a saddle that was converged on DFT's forces, with a negative curvature along its mode. DFT relaxations from its two sides gave the structures before and after it. Those could stop at 0.05 eV/Å, so either may be a shelf and no true minimum.", "top_above_the_reactants_eV": {"rev-vdW-DF2": 1.37, "r²SCAN+rVV10": 1.46, "optB88-vdW": 1.35, "RPBE": 1.32, "range": "0.14 eV, 10% of their mean size (0.11 eV without RPBE)"}, "top_above_the_free_molecule_eV": {"rev-vdW-DF2": 0.63, "r²SCAN+rVV10": 0.52, "optB88-vdW": 0.71, "RPBE": 1.41, "range": "0.89 eV, 109% of their mean size (0.19 eV without RPBE)", "signs": "agree"}, "reaction_energy_eV": {"rev-vdW-DF2": -0.43, "r²SCAN+rVV10": -0.47, "optB88-vdW": -0.36, "RPBE": -0.34, "range": "0.13 eV, 32% of their mean size (0.11 eV without RPBE)", "signs": "agree"}, "rates": {"about": "By transition-state theory, at kT/h over the highest in free energy of the top and the two sides, with no tunnelling, diffusion or count of equivalent paths. Where two fragments meet, a constant is per site, and is to be multiplied by both coverages. The adsorbate's atoms vibrate harmonically on a rigid slab, with imaginary modes and those under 50 cm⁻¹ raised to that, which understates the entropy of what is loosely bound.", "°C": [200, 300, 400], "forward": {"rev-vdW-DF2_zero_point_change_to_the_top_eV": -0.05, "rev-vdW-DF2_prefactor_over_the_top_at_300_°C_per_s": "7.2e+12", "log10_rate_constant_per_s": {"rev-vdW-DF2": [-1.2, 1.3, 3.0], "r²SCAN+rVV10": [-2.2, 0.5, 2.4], "optB88-vdW": [-1.0, 1.4, 3.2], "RPBE": [-0.7, 1.7, 3.4], "range": [1.5, 1.2, 1.0], "range_without_RPBE": [1.2, 0.9, 0.8]}}, "backward": {"rev-vdW-DF2_zero_point_change_to_the_top_eV": 0.01, "rev-vdW-DF2_prefactor_over_the_top_at_300_°C_per_s": "3.8e+12", "log10_rate_constant_per_s": {"rev-vdW-DF2": [-6.8, -3.4, -1.0], "r²SCAN+rVV10": [-8.1, -4.5, -2.0], "optB88-vdW": [-5.8, -2.6, -0.4], "RPBE": [-5.3, -2.2, 0.0], "range": [2.8, 2.3, 2.0], "range_without_RPBE": [2.3, 1.9, 1.6]}}, "from_the_gas": {"about": "Of an ideal gas that is trapped at every collision, and then either leaves or takes this step, on 15 sites a nm².", "collisions_per_site_and_s_at_10_Pa": [15000.0, 14000.0, 13000.0], "log10_chance_per_collision": {"rev-vdW-DF2": [-10.3, -9.1, -8.2], "r²SCAN+rVV10": [-9.2, -8.2, -7.4], "optB88-vdW": [-11.1, -9.8, -8.8], "RPBE": [-18.6, -16.0, -14.1], "range": [9.4, 7.8, 6.7], "range_without_RPBE": [1.9, 1.6, 1.4]}}}, "in_rev-vdW-DF2": {"apart": {"N2*": "N to 2 Rh (×2)", "N*": "N to 4 Rh"}, "along_the_path": {"before": {"eV_against_the_top_on_the_structures_mesh": -1.31, "parting_N1–N2_Å": 1.24, "bonded": "N to 2 Rh (×2)"}, "top": {"eV_against_the_top_on_the_structures_mesh": 0.0, "parting_N1–N2_Å": 1.89, "bonded": "N to 2 Rh (×2)"}, "after": {"eV_against_the_top_on_the_structures_mesh": -0.66, "parting_N1–N2_Å": 3.13, "bonded": "N to 2 Rh (×2)"}}, "at_the_top": {"bonds_to_the_slab_Å": {"N1–Rh(s)": [1.86, 1.86], "N2–Rh(s)": [1.86, 1.86]}, "bader_charge_e": -0.99, "bader_charges_e": {"N1": -0.49, "N2": -0.49}, "work_function_eV": {"clean": 5.37, "with_it": 5.57}, "d_band_centre_of_the_bonded_atoms_when_clean_eV": -1.69, "largest_move_of_a_slab_atom_Å": 0.16, "wavenumbers_cm-1": "508i 213 489 505 514 551", "structure_Å": "N1 0.00 0.00 1.30; N2 -1.88 0.00 1.30; Rh(s) 0.44 -1.39 0.15; Rh(s) 0.44 1.39 0.15; Rh(s) -2.32 -1.39 0.15; Rh(s) -2.32 1.39 0.15"}}, "notes": ["No barrier was sought between the gas and its adsorbed state."], "run_times": ["a search for a fragment's poses with the learned potential PET-MAD (82 atoms): 235 s on 16 vCPUs (Intel Xeon).", "a search for a step's saddles with the learned potential PET-MAD (82 atoms): 942 s on 16 vCPUs (Intel Xeon).", "rev-vdW-DF2 search for a saddle and its ends in our DFT code, with the learned potential PET-MAD choosing the steps (82 atoms): 513 s on 16 vCPUs (Intel Xeon).", "rev-vdW-DF2 relaxation of a slab in our DFT code (80 atoms): 67 s on 16 vCPUs (Intel Xeon).", "rev-vdW-DF2 single point on a slab in our DFT code, with a search for lower electronic states, 3 runs (80 to 82 atoms): 26 to 531 s each on 16 vCPUs (AMD EPYC).", "r²SCAN+rVV10 single point on a slab in our DFT code, with a search for lower electronic states, 2 runs (80 to 82 atoms): 142 to 309 s each on 16 vCPUs (AMD EPYC, Intel Xeon).", "optB88-vdW single point on a slab in our DFT code, with a search for lower electronic states, 2 runs (80 to 82 atoms): 97 to 98 s each on 16 vCPUs (Intel Xeon).", "RPBE single point on a slab in our DFT code, with a search for lower electronic states, 2 runs (80 to 82 atoms): 41 to 89 s each on 16 vCPUs (Intel Xeon).", "searches for saddles and their ends with a learned potential, and not DFT (82 atoms): 11 s on one shared H100.", "rev-vdW-DF2 force constants of an adsorbate by finite differences in our DFT code (82 atoms): 252 s on 16 vCPUs (Intel Xeon)."]}